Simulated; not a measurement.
{"property": "energy of a planar fault", "host": "SiC", "host_structure": "zinc-blende", "fault": "intrinsic stacking fault on (1 1 1)", "condition": "10×10²⁰ free electrons per cm³", "series": ["The intrinsic stacking fault on (1 1 1) in zinc-blende SiC, by free carriers"], "definition": "The energy is the excess over the perfect crystal, for each unit of the fault's area. The carriers have a uniform background of opposite charge in place of dopants, in the neutral crystal's lattice. The smearing weakens their binding, and a deep level can draw only on the carriers of this short cell.", "method": "r²SCAN, with plane waves and PAW, in a periodic cell of 40 atoms with no vacuum, and one fault in its 50 Å. The stacking defines the structure, so none was searched for. The atoms and the cell relaxed along the normal, keeping the threefold symmetry. The plane waves faded out smoothly about a cutoff of 390 eV, with Gaussian smearing of 0.1 eV, and energies are taken to zero width. It was relaxed on 17×17×1 k-points, and its energy is on 33×33×2. The DFT code's search for lower electronic states ran on each final structure, and included magnetic ones. HSE06, PBEsol and LDA repeated it as single points on r²SCAN's structures, at 390, 390 and 390 eV. The structures were scaled by 1.000 for PBEsol and 0.994 for LDA, which brings the pure host to that functional's own volume. HSE06 took the coarser mesh, and its energies add r²SCAN's change from that to the finer one. There is no spin–orbit coupling, and no vibration or temperature. Neighbours are listed out to 2.30 Å, or to 1.22 times the nearest one's distance if that is more.", "known_errors": "Against measured intrinsic, I2 and single Shockley faults in 20 semiconductors, the median error was 10% (6 mJ/m²) in r²SCAN, 11% in HSE06, 18% in PBEsol and 29% in LDA. r²SCAN missed by a factor of 1.7 to 4.6 in ZnO, where it was low, and in GaN, InN, BeO, ZnS and ZnSe, where it was high. Other stackings' energies weren't checked. Cells half as long again moved 14 faults' energies by 1.2 mJ/m² (0.5%) on average, and at most by 9 (2.5%). The effect of strain or of carriers hasn't been checked against measurements.", "fault_energy_mJ_per_m2": {"r2SCAN": 79.2, "HSE06": 70.2, "PBEsol": 59.2, "LDA": 62.6}, "agreement": "The methods agree on the sign. They span 20, or 29% of their mean size.", "at_the_fault_r2SCAN": {"energy_for_each_cell_of_the_plane_meV": 40.6, "area_of_that_cell_ang2": 8.22, "on_the_coarser_mesh_mJ_per_m2": 76.8, "expansion_along_the_normal_ang": 0.017, "layers_by_cubic_or_hexagonal_stacking": "ccccccccchhccccccccc", "nearest_inequivalent_atoms": [{"element": "C", "height_ang": -5.35, "stacking": "cubic", "neighbours_ang": "3 Si at 1.883, 1 Si at 1.893", "bader_charge_e": -2.9}, {"element": "Si", "height_ang": -4.73, "stacking": "cubic", "neighbours_ang": "3 C at 1.883, 1 C at 1.895", "bader_charge_e": 2.88}, {"element": "C", "height_ang": -2.84, "stacking": "cubic", "neighbours_ang": "3 Si at 1.885, 1 Si at 1.895", "bader_charge_e": -2.9}, {"element": "Si", "height_ang": -2.21, "stacking": "hexagonal", "neighbours_ang": "3 C at 1.885, 1 C at 1.899", "bader_charge_e": 2.88}, {"element": "C", "height_ang": -0.31, "stacking": "hexagonal", "neighbours_ang": "3 Si at 1.887, 1 Si at 1.899", "bader_charge_e": -2.9}, {"element": "Si", "height_ang": 0.32, "stacking": "hexagonal", "neighbours_ang": "3 C at 1.887, 1 C at 1.893", "bader_charge_e": 2.89}, {"element": "C", "height_ang": 2.21, "stacking": "hexagonal", "neighbours_ang": "3 Si at 1.887, 1 Si at 1.893", "bader_charge_e": -2.89}, {"element": "Si", "height_ang": 2.84, "stacking": "cubic", "neighbours_ang": "1 C at 1.882, 3 C at 1.887", "bader_charge_e": 2.89}, {"element": "C", "height_ang": 4.73, "stacking": "cubic", "neighbours_ang": "1 Si at 1.882, 3 Si at 1.888", "bader_charge_e": -2.9}, {"element": "Si", "height_ang": 5.36, "stacking": "cubic", "neighbours_ang": "1 C at 1.881, 3 C at 1.888", "bader_charge_e": 2.88}]}, "perfect_crystal_r2SCAN": {"space_group": "F-43m (216)", "unstrained_cell_to_which_the_indices_refer": {"a_ang": 4.356, "b_ang": 4.356, "c_ang": 4.356, "alpha": 90.0, "beta": 90.0, "gamma": 90.0}, "bulk_modulus_at_fixed_shape_and_sites_GPa": 227, "unstrained_gap_eV": 1.72, "atoms": [{"element": "C", "neighbours_ang": "4 Si at 1.886", "bader_charge_e": -2.9}, {"element": "Si", "neighbours_ang": "4 C at 1.886", "bader_charge_e": 2.88}]}, "structure_r2SCAN": {"space_group": "P3m1 (156)", "cell_ang": [[3.08, 0.0, 0.0], [1.54, 2.668, 0.0], [0.0, 0.0, 50.321]], "atoms_ang": ["Si 0.000 0.000 -0.009", "C 0.000 0.000 1.878", "Si 3.080 1.779 2.506", "C 3.080 1.779 4.393", "Si 1.540 0.889 5.022", "C 1.540 0.889 6.908", "Si 0.000 0.000 7.537", "C 0.000 0.000 9.423", "Si 3.080 1.779 10.052", "C 3.080 1.779 11.939", "Si 1.540 0.889 12.567", "C 1.540 0.889 14.454", "Si 0.000 0.000 15.080", "C 0.000 0.000 16.970", "Si 3.080 1.779 17.592", "C 3.080 1.779 19.485", "Si 1.540 0.889 20.105", "C 1.540 0.889 21.999", "Si 0.000 0.000 22.625", "C 0.000 0.000 24.524", "Si 1.540 0.889 25.155", "C 1.540 0.889 27.048", "Si 0.000 0.000 27.680", "C 0.000 0.000 29.562", "Si 3.080 1.779 30.196", "C 3.080 1.779 32.077", "Si 1.540 0.889 32.710", "C 1.540 0.889 34.592", "Si 0.000 0.000 35.223", "C 0.000 0.000 37.107", "Si 3.080 1.779 37.737", "C 3.080 1.779 39.622", "Si 1.540 0.889 40.251", "C 1.540 0.889 42.138", "Si 0.000 0.000 42.766", "C 0.000 0.000 44.653", "Si 3.080 1.779 45.282", "C 3.080 1.779 47.168", "Si 1.540 0.889 47.797", "C 1.540 0.889 49.684"]}, "run_times": ["r²SCAN relaxation of the perfect crystal, in the DFT code (2 atoms): 8 s on 8 vCPUs (AMD EPYC).", "r²SCAN relaxation of a fault, with single points of it and of the perfect crystal, in the DFT code (40 atoms): 721 s on 16 vCPUs (Intel Xeon).", "HSE06 single points on r²SCAN's structures, in the DFT code (40 atoms): 702 s on 16 vCPUs (Intel Xeon).", "PBEsol search for the perfect crystal's volume, in the DFT code (2 atoms): 3 s on 8 vCPUs (AMD EPYC).", "PBEsol single points on r²SCAN's structures, in the DFT code (40 atoms): 501 s on 16 vCPUs (Intel Xeon).", "LDA search for the perfect crystal's volume, in the DFT code (2 atoms): 4 s on 8 vCPUs (AMD EPYC).", "LDA single points on r²SCAN's structures, in the DFT code (40 atoms): 584 s on 16 vCPUs (Intel Xeon)."]}